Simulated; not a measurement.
{"formula": "InAlSb2", "space_group": "I-42d", "property": "a calculation that gave no result", "of": {"calculation": "a search for hops in a learned potential", "settings": {"ion": "Sb", "by": "vacancy"}}, "method": {"name": "a search for hops in a learned potential, for the crystal as relaxed in r²SCAN+rVV10", "program": "UPET 0.3.1, and the DFT code"}, "notes": ["The remaining notes are on the crystal's structure and ground state.", "Without spin–orbit coupling, a narrow gap in r²SCAN+rVV10 of a compound of Sb, Te, Hg or Tl can be too wide as well as too narrow.", "With spin–orbit coupling a gap in r²SCAN+rVV10 is usually too narrow, so it needn't be nearer the real one than the gap without."], "structure": {"cell": {"a": 6.335, "c": 12.634}, "sites": [["In", "4a", 0, 0, 0], ["Al", "4b", 0, 0, 0.5], ["Sb", "8d", 0.271, 0.25, 0.125]], "relaxed_in": "r²SCAN+rVV10", "starting_structure": "a calculated one from the Alexandria database"}, "ground_state": {"method": "r²SCAN+rVV10", "program": "dft", "energy_above_hull_meV_per_atom": 0, "magnetic_order": "none"}, "notes_on_the_results": {"notes": ["No barrier is given for Sb by vacancies, since the search in the learned potential failed to reach the saddle of a hop that may decide the barrier, and a second search, in PET-OMat, gave no sound path either. So DFT had no sound path to calculate. The search ran in the learned potential PET-MAD, in a supercell of 64 atoms that repeats every 12.7 Å, with the crystal's lattice held. The vacancy and its saddles were then relaxed again in a cell of 320 atoms (23.7 Å), whose energies are given. The potential has no notion of charge. Energies are counted from the vacancy's lowest form. The lowest hops are one of 4.30 Å along ⟨110⟩, with its saddle at 1.62 eV; one of 4.38 Å along ⟨201⟩, at 1.71 eV; one of 4.67 Å along ⟨110⟩, at 2.59 eV. Of 4 candidate hops, 3 were followed to a saddle. As the potential relaxes them, without DFT, the hops that it followed to a saddle cross the crystal along a, or along a like direction in a separate row at 1.62 eV, which is at best an upper limit. That figure doesn't count as a value. Halfway along, and roughly relaxed by the potential in the smaller cell, one hop whose saddle wasn't reached lies at 1.76 eV. The search broke down there, so that is no result. Its band had its highest image at 2.01 eV when given up, which is no result either. The search was then repeated with PET-OMat as the potential. As the potential relaxes them, without DFT, the hops that it followed to a saddle cross the crystal along a, or along a like direction in a separate row at 1.24 eV, which is at best an upper limit. That figure doesn't count as a value. Halfway along, and roughly relaxed by the potential in the smaller cell, one hop whose saddle wasn't reached lies at 1.41 eV. The search broke down there, so that is no result. Its band had its highest image at 1.57 eV when given up, which is no result either. Every barrier, place, length and energy here, but the perfect crystal's, comes from structures that the learned potential relaxed and DFT didn't. Fixed settings of the search for hops, unless a run says otherwise: BFGS relaxes the defect's forms to 0.015 eV/Å or for 150 steps, whichever comes first. A band starts with 5 to 9 images between its ends, and has springs of 1 eV/Å² and the improved tangent. FIRE moves it to 0.3 eV/Å or for 25 steps, and then, with its top image climbing and looser limits for the others, to 0.04 eV/Å or for 80 steps. A band that passes a resting place is split there. A top image that hasn't settled is then moved on its own, by BFGS. A hop is given up if its ends relax to other places, if over 0.12 eV/Å is left on its top image, or if an atom jumps over 2.2 Å between images. In a larger cell BFGS relaxes each form and saddle to 0.01 eV/Å or for 110 steps, with a saddle kept from moving along its band. Any band still running 120 minutes into the search is stopped, and so is any relaxation at 180 minutes. Within one search, any second potential only recalculates the energies, with no atom moved, and its figures aren't given here."]}, "run_times": {"this_calculation": ["The learned potential PET-MAD, relaxations and nudged elastic bands for a vacancy's hops (63 atoms, at least 3 paths, minima and saddles relaxed again with 319 atoms): 14 min on 16 vCPUs (AMD EPYC).", "The learned potential PET-OMat, relaxations and nudged elastic bands for a vacancy's hops (63 atoms, at least 3 paths, minima and saddles relaxed again with 319 atoms): 9.6 min on 16 vCPUs (AMD EPYC).", "Together these used 6.4 vCPU-hours."]}}